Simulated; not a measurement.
{"formula": "Ca2(O2)F2", "space_group": "C2/m", "property": "dielectric response", "method": {"name": "r²SCAN perturbation theory, at 0 K", "program": "dft", "known_error": "In our tests against measurements, in r²SCAN, electronic permittivities of main-group and closed-shell compounds were typically 4% too high (65 crystals), and static ones under 20 were 4% off (85, mostly measured at room temperature)."}, "notes": ["The indices and the reflectance, at normal incidence, hold well below the gap and above the vibrations, and the polarisability is by Clausius and Mossotti's relation. A single permittivity is a mean over directions, and the single index and the reflectance follow from the mean electronic permittivity. The principal indices are listed lowest first, and the birefringence is their spread.", "Tensors have x along a and y in the plane of a and b, and a Born tensor is that of the atom at its site's listed position, with a row for each direction of the field.", "The listed frequencies are harmonic, at Γ and transverse, with each degenerate set given once. Stability away from Γ wasn't calculated.", "The remaining notes are on the crystal's structure and ground state.", "The gap in r²SCAN is typically 20 to 30% too narrow, by our tests."], "structure": {"cell": {"a": 6.399, "b": 3.93, "c": 6.289, "beta": 97.87}, "sites": [["Ca", "4i", 0.2046, 0, 0.254], ["O", "4i", 0.4294, 0, 0.5849], ["F", "4i", 0.1573, 0, 0.8716]], "relaxed_in": "r²SCAN", "starting_structure": "a calculated one from the Open Quantum Materials Database"}, "values": {"static_permittivity": 7.69, "electronic_permittivity": 2.58, "ionic_permittivity": 5.12, "refractive_index": 1.6, "principal_refractive_indices": [1.57, 1.593, 1.65], "birefringence": 0.08, "reflectance_below_the_gap": 0.054, "electronic_polarisability_Å3_per_formula_unit": 6.44, "static_permittivity_tensor": [[7.93, 0, -0.18], [0, 7.2, 0], [-0.18, 0, 7.95]], "electronic_permittivity_tensor": [[2.67, 0, -0.08], [0, 2.46, 0], [-0.08, 0, 2.6]], "born_charges_e": [{"site": "Ca", "mean": 2.37, "tensor": [[2.39, 0, 0.13], [0, 2.36, 0], [0.1, 0, 2.36]]}, {"site": "O", "mean": -1.11, "tensor": [[-1.19, 0, -0.19], [0, -1.13, 0], [-0.12, 0, -1.0]]}, {"site": "F", "mean": -1.26, "tensor": [[-1.2, 0, 0.06], [0, -1.23, 0], [0.02, 0, -1.36]]}], "infrared_active_frequencies_cm-1": [251, 270, 276, 278, 287, 365], "permittivity_that_each_adds": [1.69, 1.47, 0.79, 0.15, 0.79, 0.23], "other_optical_frequencies_cm-1": [146, 164, 271, 296, 315, 338, 339, 373, 896], "highest_polar_longitudinal_frequency_cm-1": 506}, "ground_state": {"method": "r²SCAN", "program": "dft", "energy_above_hull_meV_per_atom": 5, "magnetic_order": "none"}, "notes_on_the_results": {"notes": ["Of the 5.12 that the ions add to the mean permittivity, 1.69 comes from the vibration at 251 cm⁻¹ (kinetic energy 43% Ca, 36% O and 21% F), 1.47 from that at 270 cm⁻¹ (56% F and 38% Ca) and 0.79 from that at 276 cm⁻¹ (77% O and 21% Ca). The polar vibrations' mean frequency, weighted by what each adds and taken over inverse squares, is 269 cm⁻¹.", "The lowest optical vibration's kinetic energy is 73% Ca, 14% F and 14% O, and the highest one's 100% O.", "The structure's symmetry forbids piezoelectricity."]}, "run_times": {"this_property": ["r²SCAN DFPT Γ-point phonons, permittivity and Born charges with their ground state (6 atoms, 108 k-points, further k-points of its own for the field's response): 10 s on 16 vCPUs (AMD EPYC)."]}}